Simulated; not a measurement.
{"step": "chd* → cyclo[CH2CHCHCHCHCH]* + H*", "covered_by": "hfac*, 2 in the cell, or 1.3 a nm²", "abbreviations": {"chd": "1,3-cyclohexadiene, C6H8", "hfac": "hexafluoroacetylacetonate, C5HO2F6"}, "face": "Ru(0001)", "about": "Part of a network of reactions for the thermal atomic layer deposition of Ru on itself. The slab was cut from the crystal at rev-vdW-DF2's lattice (a = 2.711, c = 4.276 Å), and is 6.4 Å thick, with its lowest 50% of atoms held. In rev-vdW-DF2's tests of this slab with Cl, CO and an adatom, a finer k-mesh than the energies' moved an energy of adsorption by up to 0.01 eV (0.5%), a wider cell (where the site was the same) by 0.01 eV (0.6%), and more held layers by 0.07 eV (3.3%), where the percentages are of those energies' mean size.", "method": "Plane-wave PAW DFT in our DFT code. rev-vdW-DF2 made the structures and vibrations, from starts that learned potentials proposed, and r²SCAN+rVV10, optB88-vdW and RPBE are single points on those structures. optB88-vdW is close kin to rev-vdW-DF2, so their agreement shows little. RPBE has no dispersion, so it binds large fragments too weakly, to the slab and to each other. A star marks what is adsorbed. Energies are electronic, with no zero-point energy unless they say so. PET-MAD ran with D3 dispersion. The slab is Ru100, with its lowest 50 atoms held, in a cell of 1.59 nm² by 25 Å, with a dipole correction. Its k-mesh is 2×2 shifted for structures and 3×3 shifted for energies, which are extrapolated from a Gaussian smearing of 0.2 eV. Each energy had a search for lower electronic states. rev-vdW-DF2's also tested for a magnet, and the other methods have spin only where it found one. In a bond or a structure the slab's atoms are marked (s) and the layer's (l), and z is from the slab's highest atom under the layer alone. Atoms count as bonded within 1.22 times the sum of their covalent radii plus 0.1 Å, and hollows of different stacking aren't told apart. Wavenumbers are with the slab held still, so by the reduced mass the stretch of a bond to one of its atoms is too low, by up to about half where that atom is much the lighter. The layer is held still too, so the stretch of a heavy atom's bond to one of its light atoms can be several times too low. The layer's copies are spectators, and whatever the equation names is added to them. Every structure has that same count, which stay whole on the slab but are arranged anew, and its energy is taken against the layer alone, as its own search arranged it, which needn't be the lowest way. What is added can squeeze the spectators into the rest of a small cell, which can cost more than on a wide face at this coverage. Only a metal atom that is added, bare or in a complex, may bond to spectators, and not if one of its ligands is their like. Any other bond to one counts as another species, and so as another step. Whether such a layer would form, or last at a process's temperature, isn't tested here. Each reactant and product is at its lowest found, in a cell of its own with the whole layer.", "the_layer_alone_in_rev-vdW-DF2": {"copies_by_their_bonds": {"C to 1 Ru (×2); C to 2 Ru; O to 2 Ru (×2)": 2}}, "search": "The learned potential PET-MAD began 18 scans and 40 guesses with the bonds half made, tried tops in 64 further arrangements of the spectators, and refined the lowest. DFT tried 3 of its lowest paths, and a lower one may exist. Moves between sites, of the spectators too, are taken to be faster than the step.", "known_errors": ["Against 15 barriers of small molecules on Ru, Rh, Ir and NiAl, derived from measurements (three are those of functionals that match molecular beams, one of them RPBE), the mean absolute error was 0.41 eV (46% of the mean size) in rev-vdW-DF2, 0.50 (55%) in r²SCAN+rVV10, 0.35 (39%) in optB88-vdW and 0.16 (18%) in RPBE. On average rev-vdW-DF2 put the 7 from the gas 0.56 eV (77%) too low, the 5 splittings on the surface 0.29 eV (31%) too low and the 3 recombinations 0.28 eV (22%) too high. In rev-vdW-DF2, 29 differences between them of over 0.2 eV (0.87 on average) were 58% off, and 86% had the right sign. So rev-vdW-DF2 missed our pass mark (0.2 eV and 25%, with differences under 50% off and 85% right in sign). RPBE met it. Trends between faces are barely tested. No measured case had a halogen, a precursor or a large ligand, or was on Mo or a silicide.", "That check is of clean faces. Among spectators only two values were checked, water's binding among O on Ru and CO's barrier to burning among O on Rh (with 0.44 of a layer, against the measured 0.5), and the mean absolute error was 0.18 eV (20% of the mean size) in rev-vdW-DF2, 0.33 (37%) in r²SCAN+rVV10, 0.18 (21%) in optB88-vdW and 0.27 (30%) in RPBE. These are too few for a pass.", "A lower arrangement may exist. A fragment that is no step's reactant has seldom had such a start.", "Of 161 random states and tops on covered faces, a search twice as long from another seed found one lower by over 0.1 eV for 29 (18%), by 1.12 eV at most, and only a higher one for 25. It found one for 1 of the 2 that had none.", "In 14 random cases with no spin in the narrower cells, VASP's r²SCAN+rVV10 gave the saddles' heights over their two ends within 0.008 eV of this program's on average (1.0% of their mean size), and 0.04 eV at worst."], "outcome": "The top is a saddle that was converged on DFT's forces, with a negative curvature along its mode. DFT relaxations from its two sides gave the structures before and after it. Those could stop at 0.05 eV/Å, so either may be a shelf and no true minimum.", "top_above_the_reactants_eV": {"covered": {"rev-vdW-DF2": 0.05, "r²SCAN+rVV10": 0.06, "optB88-vdW": 0.08, "RPBE": 0.09, "range": "0.04 eV, of values near zero (0.03 eV without RPBE)"}, "clean": {"rev-vdW-DF2": 0.02, "r²SCAN+rVV10": 0.02, "optB88-vdW": 0.09, "RPBE": 0.1}}, "top_above_the_free_molecule_eV": {"covered": {"rev-vdW-DF2": -2.7, "r²SCAN+rVV10": -3.06, "optB88-vdW": -2.54, "RPBE": -0.7, "range": "2.36 eV, 105% of their mean size (0.52 eV without RPBE)", "signs": "agree"}, "clean": {"rev-vdW-DF2": -2.46, "r²SCAN+rVV10": -2.87, "optB88-vdW": -2.2, "RPBE": -0.62}}, "rise_of_the_top_from_the_clean_face_eV": {"rev-vdW-DF2": -0.25, "r²SCAN+rVV10": -0.18, "optB88-vdW": -0.35, "RPBE": -0.09, "range": "0.26 eV, 120% of their mean size (0.17 eV without RPBE)", "signs": "agree"}, "rates": {"about": "By transition-state theory, at kT/h over the highest in free energy of the top and the two sides, with no tunnelling, diffusion or count of equivalent paths. Where two fragments meet, a constant is per site, and is to be multiplied by both coverages. The adsorbate's atoms vibrate harmonically on a rigid slab, with imaginary modes and those under 50 cm⁻¹ raised to that, which understates the entropy of what is loosely bound. They leave out the layer's own vibrations and the entropy of its arrangements. The products apart have no energy here, so no rise to them is counted.", "°C": [200, 300, 400], "forward": "In every method its free energy only falls, so it's at the theory's ceiling of kT/h, about 1e13 per s.", "from_the_gas": {"about": "Of an ideal gas that is trapped at every collision, and then either leaves or takes this step, on 15 sites a nm². It assumes a free way to where the path begins, which may be a ready hole in the layer, so the real chance may be orders of magnitude lower.", "collisions_per_site_and_s_at_10_Pa": [9000.0, 8200.0, 7600.0], "log10_chance_per_collision_if_the_way_in_is_free": {"rev-vdW-DF2": [0.0, 0.0, 0.0], "r²SCAN+rVV10": [0.0, 0.0, 0.0], "optB88-vdW": [0.0, 0.0, 0.0], "RPBE": [0.0, 0.0, -0.1], "range": [0.0, 0.0, 0.1], "range_without_RPBE": [0.0, 0.0, 0.0]}}}, "in_rev-vdW-DF2": {"apart": {"chd*": "C to 1 Ru (×4); H to 1 Ru", "H*": "H to 3 Ru"}, "along_the_path": {"before": {"eV_against_the_top_on_the_structures_mesh": -0.02, "parting_C10–H11_Å": 1.23, "bonded": "C to 1 Ru (×4); H to 1 Ru; C to 2 Ru"}, "top": {"eV_against_the_top_on_the_structures_mesh": 0.0, "parting_C10–H11_Å": 1.39, "bonded": "C to 1 Ru (×5); H to 1 Ru"}, "after": {"eV_against_the_top_on_the_structures_mesh": -0.45, "parting_C10–H11_Å": 2.25, "bonded": "C to 1 Ru (×5); H to 3 Ru"}}, "at_the_top": {"bonds_to_the_slab_Å": {"C1–Ru(s)": [2.14], "C3–Ru(s)": [2.42], "C5–Ru(s)": [2.18], "C10–Ru(s)": [2.3], "H11–Ru(s)": [1.72], "C13–Ru(s)": [2.37]}, "own_bonds_Å": {"C1–C3": 1.45, "C3–C5": 1.44, "C5–C7": 1.52, "C7–C10": 1.52, "C10–H11": 1.39, "C1–C13": 1.45, "C10–C13": 1.47}, "bader_charge_e": -0.19, "bader_charges_e": {"C1": -0.12, "C3": -0.14, "C5": -0.11, "C7": 0.06, "C10": -0.09, "C13": -0.13}, "work_function_eV": {"the_layer_alone": 5.59, "with_it": 5.16}, "wavenumbers_cm-1": "572i 104 117 121 218 274 297 409 502 520 522 598 631 781 792 821 834 884 903 922 950 992 1049 1089 1117 1124 1172 1239 1274 1319 1344 1366 1373 1416 1711 2858 2871 2913 2977 2995 3029 3084", "to_the_nearest_spectators_Å": ["H2–O(l) 2.23", "H14–F(l) 2.42"], "structure_Å": "C1 0.00 0.00 2.00; H2 0.00 1.00 2.43; C3 1.26 -0.71 1.93; H4 2.18 -0.12 2.11; C5 1.32 -2.13 2.12; H6 2.29 -2.52 2.46; C7 0.12 -2.77 2.79; H8 0.14 -3.87 2.67; H9 0.18 -2.58 3.89; C10 -1.21 -2.22 2.29; H11 -1.55 -3.16 1.33; H12 -2.08 -2.53 2.89; C13 -1.22 -0.78 1.99; H14 -2.14 -0.24 2.27; Ru(s) -0.07 0.28 -0.12; Ru(s) 1.31 -2.10 -0.06; Ru(s) -1.44 -2.06 0.01; O(l) 1.01 2.92 1.90; F(l) -4.22 0.52 3.24"}}, "notes": ["Some of the clean face's values are from a cell of another width."], "doubts": ["The barrier to getting through the layer from the gas has no estimate here, and may be what limits this step."], "run_times": ["a search for a fragment's layers with the learned potential PET-MAD (212 atoms): 6,185 s on 16 vCPUs (AMD EPYC).", "anneals by molecular dynamics, and relaxations with a learned potential, and not DFT (128 atoms): 89 s on one shared H100.", "relaxations with a learned potential, and not DFT (128 atoms): 2 s on one shared H100.", "rev-vdW-DF2 relaxation of a slab in our DFT code, 4 runs (128 atoms): 179 to 399 s each on 16 vCPUs (AMD EPYC, Intel Xeon).", "a run of our DFT code that needed more memory (128 atoms): 363 s on 16 vCPUs (AMD EPYC).", "rev-vdW-DF2 single point on a slab in our DFT code, with a search for lower electronic states (128 atoms): 447 s on 32 vCPUs (AMD EPYC).", "a search for a fragment's poses with the learned potential PET-MAD (114 atoms): 1,292 s on 16 vCPUs (Intel Xeon).", "a search for a step's saddles with the learned potential PET-MAD, 2 runs (114 to 142 atoms): 998 to 1,261 s each on 16 vCPUs (AMD EPYC).", "a search for a fragment's poses among spectators with the learned potential PET-MAD (142 atoms): 632 s on 16 vCPUs (AMD EPYC).", "rev-vdW-DF2 search for a saddle and its ends in our DFT code, with the learned potential PET-MAD choosing the steps (142 atoms): 1,543 s on 16 vCPUs (Intel Xeon).", "rev-vdW-DF2 single point on a slab in our DFT code, with a search for lower electronic states, 3 runs (128 to 142 atoms): 69 to 953 s each on 16 vCPUs (AMD EPYC).", "r²SCAN+rVV10 single point on a slab in our DFT code, with a search for lower electronic states, 2 runs (128 to 142 atoms): 574 to 814 s each on 16 vCPUs (Intel Xeon).", "optB88-vdW single point on a slab in our DFT code, with a search for lower electronic states, 2 runs (128 to 142 atoms): 120 to 141 s each on 16 vCPUs (AMD EPYC, Intel Xeon).", "RPBE single point on a slab in our DFT code, with a search for lower electronic states, 2 runs (128 to 142 atoms): 119 to 164 s each on 16 vCPUs (AMD EPYC, Intel Xeon).", "rev-vdW-DF2 force constants of an adsorbate by finite differences in our DFT code, 3 runs (142 atoms): 1,221 to 4,089 s each on 16 vCPUs (Intel Xeon)."]}